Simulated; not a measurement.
{"material": "amorphous Hf₀.₈Sr₀.₂O₁.₁N₀.₄₇ on GaN", "family": "amorphous insulators on GaN and silicon carbide", "design": {"channel": "GaN", "host": "Hf", "guest": "Sr", "share": 0.2, "nitrogen": 0.3}, "what": "one periodic stack of amorphous Hf₀.₈Sr₀.₂O₁.₁N₀.₄₇ and GaN(0001), with two interfaces", "formula": "Ga120Hf34Sr8H18N142O52", "method": "Quenched from the melt with the learned potential PET-MAD, and partly relaxed in r²SCAN with the channel's inner planes held. The barriers use this stack's line-up, HSE06 edges for the channel, and dielectric-dependent PBE0 edges for the vibrating glass. The channel is two mirrored halves, whose backs are capped with hydrogen and face each other across a gap.", "check_against_measurements": {"summary": "Barriers for holes were compared with 18 photoemission values from three groups, mostly of simple oxides on GaN. A change of insulator within one group's values was 0.63 eV off, against 1.03 eV for predicting no change, but among the metal oxides alone it was hardly better than predicting no change. Barriers for electrons failed the same check (1.6 eV off, no better than no change), and oxynitrides, the interface's own dipole and the other properties are unchecked.", "properties": {"barrier for holes": {"bar": "missed, with an error in a change of 0.63 eV, where 0.5 was allowed and predicting no change gives 1.03", "least_change_taken_as_resolved": "0.65 eV"}}, "failed": {"barrier for electrons": "an error in a change of 1.63 eV, against a bar of 0.50 and 1.60 for predicting no change"}}, "known_limit": "Against 12 measured cases on GaN and SiC, ten of this method's conduction edges were within about 0.8 eV, as often high as low. MgO's was about 3 eV too low, and that of an oxide of Al and Ti 1.5 eV too high. So a change in the barrier for electrons between insulators was no better than predicting none.", "caveats": ["By our own rule, a cell is partly crystallised if its cations' strongest Bragg peak is over half a perfect crystal's. Glassy ones have 0.15 to 0.4 of it, and some lie between.", "The hybrid's gaps of these glasses can miss those of real films by about 2 eV either way. Silica's is 9.9 eV against a measured 8.9 (Afanas'ev and Stesmans, 2000), and MgO's barriers on GaN are 2.3 eV for holes and 0.1 for electrons, against a measured 1.2 and 2.8 (Supardan and colleagues, 2019)."], "against_photoemission": "This very pair wasn't compared. In the check's HfO₂ on GaN, the barrier for holes is 0.31 eV above the median of 2 series of measurements (whose values span 1.3 eV). Nitrogen moves the valence edge, and this design may miss by another amount.", "quench_ps": 13.8, "partly_crystallised": false, "strongest_bragg_peak_of_the_cations": 0.358, "barriers_ev": {"electrons": 1.387, "holes": -0.137}, "r2scan_gap_at_one_k_point_ev": 1.476, "largest_force_left_ev_angstrom": 0.09, "structure_from_learned_potential": {"lattice_angstrom": [[9.567, 5.524, 0.0], [-9.567, 5.524, 0.0], [0.0, 0.0, 47.126]], "sites_fractional": [["Ga", 0.989, 0.4976, 0.5927], ["Ga", 0.1611, 0.8314, 0.5988], ["Ga", 0.9973, 0.0025, 0.5966], ["Ga", 0.165, 0.3411, 0.5919], ["Ga", 0.3336, 0.6719, 0.5929], ["Ga", 0.3271, 0.1677, 0.5945], ["Ga", 0.4963, 0.5015, 0.5961], ["Ga", 0.6602, 0.8338, 0.597], ["Ga", 0.4996, 0.0014, 0.5936], ["Ga", 0.6618, 0.3361, 0.5953], ["Ga", 0.8275, 0.6689, 0.5967], ["Ga", 0.8354, 0.1684, 0.5944], ["N", 0.1613, 0.6666, 0.5822], ["N", 0.3287, 0.0009, 0.5824], ["N", 0.1621, 0.168, 0.5818], ["N", 0.3355, 0.5056, 0.5807], ["N", 0.5005, 0.8371, 0.5803], ["N", 0.4937, 0.3335, 0.5821], ["N", 0.6623, 0.6684, 0.5827], ["N", 0.8299, 0.9967, 0.5819], ["N", 0.6666, 0.1714, 0.5815], ["N", 0.8244, 0.5033, 0.5809], ["N", 0.9963, 0.8346, 0.5836], ["N", 0.9963, 0.3355, 0.5799], ["Ga", 0.166, 0.6674, 0.5404], ["Ga", 0.3322, 0.9996, 0.5406], ["Ga", 0.1657, 0.1658, 0.54], ["Ga", 0.3347, 0.5012, 0.5396], ["Ga", 0.5012, 0.8341, 0.5395], ["Ga", 0.4994, 0.3335, 0.5403], ["Ga", 0.6665, 0.6672, 0.5409], ["Ga", 0.8328, 0.9989, 0.5406], ["Ga", 0.667, 0.1676, 0.5402], ["Ga", 0.8316, 0.5007, 0.5398], ["Ga", 0.9997, 0.8333, 0.5413], ["Ga", 0.9989, 0.3333, 0.5392], ["N", 0.0, 0.5, 0.5267], ["N", 0.1667, 0.8333, 0.5267], ["N", 0.0, 0.0, 0.5267], ["N", 0.1667, 0.3333, 0.5267], ["N", 0.3333, 0.6667, 0.5267], ["N", 0.3333, 0.1667, 0.5267], ["N", 0.5, 0.5, 0.5267], ["N", 0.6667, 0.8333, 0.5267], ["N", 0.5, 0.0, 0.5267], ["N", 0.6667, 0.3333, 0.5267], ["N", 0.8333, 0.6667, 0.5267], ["N", 0.8333, 0.1667, 0.5267], ["Ga", 0.0, 0.5, 0.4852], ["Ga", 0.1667, 0.8333, 0.4852], ["Ga", 0.0, 0.0, 0.4852], ["Ga", 0.1667, 0.3333, 0.4852], ["Ga", 0.3333, 0.6667, 0.4852], ["Ga", 0.3333, 0.1667, 0.4852], ["Ga", 0.5, 0.5, 0.4852], ["Ga", 0.6667, 0.8333, 0.4852], ["Ga", 0.5, 0.0, 0.4852], ["Ga", 0.6667, 0.3333, 0.4852], ["Ga", 0.8333, 0.6667, 0.4852], ["Ga", 0.8333, 0.1667, 0.4852], ["N", 0.1667, 0.6667, 0.4716], ["N", 0.3333, 1.0, 0.4716], ["N", 0.1667, 0.1667, 0.4716], ["N", 0.3333, 0.5, 0.4716], ["N", 0.5, 0.8333, 0.4716], ["N", 0.5, 0.3333, 0.4716], ["N", 0.6667, 0.6667, 0.4716], ["N", 0.8333, 1.0, 0.4716], ["N", 0.6667, 0.1667, 0.4716], ["N", 0.8333, 0.5, 0.4716], ["N", 0.0, 0.8333, 0.4716], ["N", 1.0, 0.3333, 0.4716], ["Ga", 0.1667, 0.6667, 0.43], ["Ga", 0.3333, 1.0, 0.43], ["Ga", 0.1667, 0.1667, 0.43], ["Ga", 0.3333, 0.5, 0.43], ["Ga", 0.5, 0.8333, 0.43], ["Ga", 0.5, 0.3333, 0.43], ["Ga", 0.6667, 0.6667, 0.43], ["Ga", 0.8333, 1.0, 0.43], ["Ga", 0.6667, 0.1667, 0.43], ["Ga", 0.8333, 0.5, 0.43], ["Ga", 0.0, 0.8333, 0.43], ["Ga", 1.0, 0.3333, 0.43], ["N", 0.0, 0.5, 0.4165], ["N", 0.1667, 0.8333, 0.4165], ["N", 0.0, 0.0, 0.4165], ["N", 0.1667, 0.3333, 0.4165], ["N", 0.3333, 0.6667, 0.4165], ["N", 0.3333, 0.1667, 0.4165], ["N", 0.5, 0.5, 0.4165], ["N", 0.6667, 0.8333, 0.4165], ["N", 0.5, 0.0, 0.4165], ["N", 0.6667, 0.3333, 0.4165], ["N", 0.8333, 0.6667, 0.4165], ["N", 0.8333, 0.1667, 0.4165], ["Ga", 0.0, 0.5, 0.3749], ["Ga", 0.1667, 0.8333, 0.3749], ["Ga", 0.0, 0.0, 0.3749], ["Ga", 0.1667, 0.3333, 0.3749], ["Ga", 0.3333, 0.6667, 0.3749], ["Ga", 0.3333, 0.1667, 0.3749], ["Ga", 0.5, 0.5, 0.3749], ["Ga", 0.6667, 0.8333, 0.3749], ["Ga", 0.5, 0.0, 0.3749], ["Ga", 0.6667, 0.3333, 0.3749], ["Ga", 0.8333, 0.6667, 0.3749], ["Ga", 0.8333, 0.1667, 0.3749], ["N", 0.1667, 0.6667, 0.3613], ["N", 0.3333, 1.0, 0.3613], ["N", 0.1667, 0.1667, 0.3613], ["N", 0.3333, 0.5, 0.3613], ["N", 0.5, 0.8333, 0.3613], ["N", 0.5, 0.3333, 0.3613], ["N", 0.6667, 0.6667, 0.3613], ["N", 0.8333, 1.0, 0.3613], ["N", 0.6667, 0.1667, 0.3613], ["N", 0.8333, 0.5, 0.3613], ["N", 0.0, 0.8333, 0.3613], ["N", 1.0, 0.3333, 0.3613], ["H", 0.3333, 1.0, 0.3397], ["H", 0.1667, 0.1667, 0.3397], ["H", 0.3333, 0.5, 0.3397], ["H", 0.5, 0.8333, 0.3397], ["H", 0.6667, 0.6667, 0.3397], ["H", 0.6667, 0.1667, 0.3397], ["H", 0.8333, 0.5, 0.3397], ["H", 0.0, 0.8333, 0.3397], ["H", 1.0, 0.3333, 0.3397], ["Ga", 0.0079, 0.5035, 0.9998], ["Ga", 0.1652, 0.836, 0.0071], ["Ga", 0.9971, 0.9985, 0.9991], ["Ga", 0.1845, 0.3319, 0.0009], ["Ga", 0.338, 0.6712, 0.9976], ["Ga", 0.3329, 0.1852, 0.0032], ["Ga", 0.4837, 0.4838, 0.0009], ["Ga", 0.6612, 0.8357, 0.9942], ["Ga", 0.499, 0.0036, 0.9982], ["Ga", 0.6623, 0.3347, 0.9994], ["Ga", 0.829, 0.6644, 0.998], ["Ga", 0.8351, 0.1651, 0.0071], ["N", 0.1718, 0.6718, 0.0138], ["N", 0.3328, 0.0093, 0.0119], ["N", 0.1566, 0.1583, 0.0158], ["N", 0.3315, 0.5056, 0.0151], ["N", 0.501, 0.8393, 0.0124], ["N", 0.5048, 0.3352, 0.017], ["N", 0.657, 0.6626, 0.0103], ["N", 0.8286, 0.9942, 0.0134], ["N", 0.6682, 0.1689, 0.0131], ["N", 0.8364, 0.5002, 0.0121], ["N", 0.9957, 0.8317, 0.0139], ["N", 0.0079, 0.3321, 0.0122], ["Ga", 0.1683, 0.6658, 0.0556], ["Ga", 0.3353, 0.0027, 0.0555], ["Ga", 0.1646, 0.1654, 0.0563], ["Ga", 0.3337, 0.5014, 0.0557], ["Ga", 0.5008, 0.8336, 0.0538], ["Ga", 0.5015, 0.3347, 0.0569], ["Ga", 0.6647, 0.6664, 0.0534], ["Ga", 0.832, 0.9966, 0.0553], ["Ga", 0.6652, 0.1671, 0.0554], ["Ga", 0.8334, 0.5004, 0.0541], ["Ga", 0.9976, 0.8329, 0.0557], ["Ga", 0.0028, 0.3347, 0.0554], ["N", 0.0, 0.5, 0.0687], ["N", 0.1667, 0.8333, 0.0687], ["N", 0.0, 0.0, 0.0687], ["N", 0.1667, 0.3333, 0.0687], ["N", 0.3333, 0.6667, 0.0687], ["N", 0.3333, 0.1667, 0.0687], ["N", 0.5, 0.5, 0.0687], ["N", 0.6667, 0.8333, 0.0687], ["N", 0.5, 0.0, 0.0687], ["N", 0.6667, 0.3333, 0.0687], ["N", 0.8333, 0.6667, 0.0687], ["N", 0.8333, 0.1667, 0.0687], ["Ga", 0.0, 0.5, 0.1102], ["Ga", 0.1667, 0.8333, 0.1102], ["Ga", 0.0, 0.0, 0.1102], ["Ga", 0.1667, 0.3333, 0.1102], ["Ga", 0.3333, 0.6667, 0.1102], ["Ga", 0.3333, 0.1667, 0.1102], ["Ga", 0.5, 0.5, 0.1102], ["Ga", 0.6667, 0.8333, 0.1102], ["Ga", 0.5, 0.0, 0.1102], ["Ga", 0.6667, 0.3333, 0.1102], ["Ga", 0.8333, 0.6667, 0.1102], ["Ga", 0.8333, 0.1667, 0.1102], ["N", 0.1667, 0.6667, 0.1238], ["N", 0.3333, 1.0, 0.1238], ["N", 0.1667, 0.1667, 0.1238], ["N", 0.3333, 0.5, 0.1238], ["N", 0.5, 0.8333, 0.1238], ["N", 0.5, 0.3333, 0.1238], ["N", 0.6667, 0.6667, 0.1238], ["N", 0.8333, 1.0, 0.1238], ["N", 0.6667, 0.1667, 0.1238], ["N", 0.8333, 0.5, 0.1238], ["N", 0.0, 0.8333, 0.1238], ["N", 1.0, 0.3333, 0.1238], ["Ga", 0.1667, 0.6667, 0.1653], ["Ga", 0.3333, 1.0, 0.1653], ["Ga", 0.1667, 0.1667, 0.1653], ["Ga", 0.3333, 0.5, 0.1653], ["Ga", 0.5, 0.8333, 0.1653], ["Ga", 0.5, 0.3333, 0.1653], ["Ga", 0.6667, 0.6667, 0.1653], ["Ga", 0.8333, 1.0, 0.1653], ["Ga", 0.6667, 0.1667, 0.1653], ["Ga", 0.8333, 0.5, 0.1653], ["Ga", 0.0, 0.8333, 0.1653], ["Ga", 1.0, 0.3333, 0.1653], ["N", 0.0, 0.5, 0.1789], ["N", 0.1667, 0.8333, 0.1789], ["N", 0.0, 0.0, 0.1789], ["N", 0.1667, 0.3333, 0.1789], ["N", 0.3333, 0.6667, 0.1789], ["N", 0.3333, 0.1667, 0.1789], ["N", 0.5, 0.5, 0.1789], ["N", 0.6667, 0.8333, 0.1789], ["N", 0.5, 0.0, 0.1789], ["N", 0.6667, 0.3333, 0.1789], ["N", 0.8333, 0.6667, 0.1789], ["N", 0.8333, 0.1667, 0.1789], ["Ga", 0.0, 0.5, 0.2204], ["Ga", 0.1667, 0.8333, 0.2204], ["Ga", 0.0, 0.0, 0.2204], ["Ga", 0.1667, 0.3333, 0.2204], ["Ga", 0.3333, 0.6667, 0.2204], ["Ga", 0.3333, 0.1667, 0.2204], ["Ga", 0.5, 0.5, 0.2204], ["Ga", 0.6667, 0.8333, 0.2204], ["Ga", 0.5, 0.0, 0.2204], ["Ga", 0.6667, 0.3333, 0.2204], ["Ga", 0.8333, 0.6667, 0.2204], ["Ga", 0.8333, 0.1667, 0.2204], ["N", 0.1667, 0.6667, 0.234], ["N", 0.3333, 1.0, 0.234], ["N", 0.1667, 0.1667, 0.234], ["N", 0.3333, 0.5, 0.234], ["N", 0.5, 0.8333, 0.234], ["N", 0.5, 0.3333, 0.234], ["N", 0.6667, 0.6667, 0.234], ["N", 0.8333, 1.0, 0.234], ["N", 0.6667, 0.1667, 0.234], ["N", 0.8333, 0.5, 0.234], ["N", 0.0, 0.8333, 0.234], ["N", 1.0, 0.3333, 0.234], ["H", 0.3333, 1.0, 0.2557], ["H", 0.1667, 0.1667, 0.2557], ["H", 0.3333, 0.5, 0.2557], ["H", 0.5, 0.8333, 0.2557], ["H", 0.6667, 0.6667, 0.2557], ["H", 0.6667, 0.1667, 0.2557], ["H", 0.8333, 0.5, 0.2557], ["H", 0.0, 0.8333, 0.2557], ["H", 1.0, 0.3333, 0.2557], ["Hf", 0.6824, 0.1731, 0.6507], ["Sr", 0.1506, 0.585, 0.657], ["Sr", 0.4434, 0.6565, 0.8206], ["O", 0.3743, 0.8989, 0.6858], ["Hf", 0.6826, 0.8116, 0.8759], ["O", 0.9299, 0.649, 0.7438], ["Sr", 0.211, 0.1605, 0.8014], ["Hf", 0.662, 0.524, 0.8797], ["Hf", 0.5407, 0.0498, 0.711], ["Sr", 0.0107, 0.8587, 0.6742], ["O", 0.0255, 0.3569, 0.9146], ["O", 0.537, 0.8817, 0.7254], ["O", 0.0062, 0.0272, 0.6374], ["O", 0.8548, 0.3654, 0.6913], ["O", 0.6793, 0.4169, 0.8484], ["N", 0.8634, 0.9774, 0.8953], ["Hf", 0.8208, 0.5041, 0.6574], ["O", 0.2475, 0.9369, 0.7973], ["O", 0.7306, 0.4067, 0.7861], ["O", 0.8458, 0.6982, 0.9604], ["O", 0.4907, 0.0204, 0.9597], ["O", 0.1014, 0.3684, 0.6818], ["O", 0.31, 0.3109, 0.6849], ["N", 0.9252, 0.3974, 0.751], ["Sr", 0.5825, 0.5108, 0.7492], ["O", 0.7824, 0.1115, 0.74], ["Hf", 0.5457, 0.3746, 0.8135], ["O", 0.159, 0.1871, 0.8824], ["Hf", 0.9095, 0.1855, 0.8939], ["O", 0.5902, 0.7236, 0.7548], ["O", 0.3391, 0.8041, 0.8425], ["O", 0.7857, 0.8185, 0.6846], ["O", 0.9983, 0.0061, 0.9608], ["Hf", 0.4869, 0.3331, 0.6612], ["Hf", 0.4779, 0.8145, 0.6606], ["O", 0.488, 0.3572, 0.8945], ["Hf", 0.4954, 0.6601, 0.93], ["O", 0.5334, 0.5967, 0.8642], ["Hf", 0.918, 0.2264, 0.708], ["N", 0.7343, 0.1592, 0.9104], ["O", 0.4354, 0.0171, 0.8995], ["Hf", 0.855, 0.0829, 0.8178], ["N", 0.6993, 0.8811, 0.836], ["Hf", 0.924, 0.5666, 0.7809], ["N", 0.1705, 0.842, 0.6383], ["N", 0.3295, 0.5022, 0.9104], ["O", 0.9811, 0.1039, 0.6873], ["Hf", 0.2689, 0.457, 0.7079], ["O", 0.6192, 0.3268, 0.9624], ["O", 0.2289, 0.4706, 0.8498], ["Hf", 0.4532, 0.0172, 0.789], ["Hf", 0.0544, 0.4262, 0.8332], ["Hf", 0.6703, 0.9267, 0.7641], ["N", 0.6931, 0.0882, 0.796], ["Hf", 0.1827, 0.54, 0.9305], ["O", 0.8356, 0.9355, 0.7857], ["Hf", 0.7339, 0.2378, 0.7669], ["O", 0.5005, 0.1686, 0.8181], ["N", 0.5063, 0.0019, 0.6342], ["N", 0.3538, 0.6493, 0.9593], ["N", 0.0329, 0.2769, 0.8006], ["N", 0.4463, 0.6349, 0.6867], ["Hf", 0.3977, 0.7098, 0.7452], ["O", 0.1739, 0.3659, 0.6301], ["Hf", 0.6299, 0.6573, 0.6655], ["Hf", 0.8141, 0.9915, 0.6592], ["O", 0.0382, 0.5041, 0.9622], ["Hf", 0.5974, 0.9835, 0.9304], ["O", 0.4322, 0.3274, 0.7788], ["Sr", 0.8243, 0.3925, 0.9363], ["O", 0.6818, 0.6824, 0.9122], ["O", 0.8306, 0.5361, 0.8996], ["N", 0.6764, 0.8681, 0.954], ["Hf", 0.3495, 0.8273, 0.8848], ["O", 0.0104, 0.8513, 0.9079], ["N", 0.5175, 0.815, 0.9006], ["O", 0.4964, 0.171, 0.6823], ["O", 0.8087, 0.6602, 0.6378], ["O", 0.0289, 0.5863, 0.8503], ["N", 0.1741, 0.6899, 0.9062], ["Sr", 0.6146, 0.1828, 0.8629], ["O", 0.9807, 0.6391, 0.6828], ["Sr", 0.4177, 0.1926, 0.9341], ["N", 0.7, 0.0633, 0.6843], ["Hf", 0.1061, 0.4119, 0.7666], ["O", 0.3783, 0.3391, 0.8361], ["Hf", 0.9911, 0.5461, 0.7184], ["O", 0.6459, 0.4916, 0.684], ["N", 0.1052, 0.5704, 0.7971], ["Hf", 0.3285, 0.3895, 0.8756], ["O", 0.3139, 0.1717, 0.6377], ["O", 0.1291, 0.8637, 0.8587], ["N", 0.5349, 0.1264, 0.7511], ["O", 0.9481, 0.4863, 0.6311], ["O", 0.9598, 0.7292, 0.8061], ["Hf", 0.8601, 0.8511, 0.9364], ["Hf", 0.1584, 0.7699, 0.8231], ["O", 0.3533, 0.6975, 0.6316], ["Hf", 0.1407, 0.2273, 0.6577], ["N", 0.8356, 0.1547, 0.6338], ["Hf", 0.0124, 0.6888, 0.886], ["O", 0.5022, 0.4914, 0.6359], ["O", 0.8229, 0.7371, 0.8605], ["N", 0.193, 0.5959, 0.7229], ["N", 0.6456, 0.8209, 0.6382], ["O", 0.8903, 0.2339, 0.8524], ["N", 0.4477, 0.83, 0.7802], ["N", 0.6488, 0.3346, 0.6365], ["O", 0.6472, 0.6013, 0.805], ["Hf", 0.8069, 0.7821, 0.8176], ["O", 0.3275, 0.4966, 0.7516], ["Hf", 0.3425, 0.0014, 0.6524], ["Hf", 0.0358, 0.9847, 0.8741], ["O", 0.991, 0.0075, 0.8332], ["O", 0.3327, 0.323, 0.9758], ["O", 0.0925, 0.2879, 0.733]]}, "structure_after_r2scan": {"lattice_angstrom": [[9.567, 5.524, 0.0], [-9.567, 5.524, 0.0], [0.0, 0.0, 47.126]], "sites_fractional": [["Ga", 0.9921, 0.4974, 0.593], ["Ga", 0.1643, 0.8312, 0.599], ["Ga", 0.9999, 0.0013, 0.5963], ["Ga", 0.1677, 0.3398, 0.5921], ["Ga", 0.3355, 0.6711, 0.593], ["Ga", 0.33, 0.1668, 0.5949], ["Ga", 0.4988, 0.5001, 0.5963], ["Ga", 0.6622, 0.8319, 0.5972], ["Ga", 0.5027, 0.0005, 0.594], ["Ga", 0.6648, 0.3352, 0.5959], ["Ga", 0.8302, 0.6676, 0.5969], ["Ga", 0.8378, 0.1669, 0.5946], ["N", 0.1637, 0.666, 0.5821], ["N", 0.3321, 0.0007, 0.5824], ["N", 0.1651, 0.1674, 0.5818], ["N", 0.3381, 0.505, 0.5809], ["N", 0.5027, 0.8358, 0.5804], ["N", 0.4965, 0.3327, 0.5822], ["N", 0.6648, 0.6668, 0.5828], ["N", 0.8319, 0.9954, 0.5819], ["N", 0.6694, 0.1705, 0.5815], ["N", 0.8273, 0.5025, 0.5811], ["N", 0.9987, 0.8335, 0.5835], ["N", 0.9991, 0.335, 0.5801], ["Ga", 0.1662, 0.6674, 0.5406], ["Ga", 0.3327, 0.9996, 0.5408], ["Ga", 0.1661, 0.1658, 0.5402], ["Ga", 0.3351, 0.5012, 0.5398], ["Ga", 0.5015, 0.8341, 0.5397], ["Ga", 0.4998, 0.3334, 0.5406], ["Ga", 0.6668, 0.6671, 0.5411], ["Ga", 0.8328, 0.9986, 0.5407], ["Ga", 0.6672, 0.1676, 0.5404], ["Ga", 0.8318, 0.5006, 0.5401], ["Ga", 0.9999, 0.833, 0.5414], ["Ga", 0.9992, 0.3333, 0.5394], ["N", 0.0, 0.5, 0.5267], ["N", 0.1667, 0.8333, 0.5267], ["N", 0.0, 0.0, 0.5267], ["N", 0.1667, 0.3333, 0.5267], ["N", 0.3333, 0.6667, 0.5267], ["N", 0.3333, 0.1667, 0.5267], ["N", 0.5, 0.5, 0.5267], ["N", 0.6667, 0.8333, 0.5267], ["N", 0.5, 0.0, 0.5267], ["N", 0.6667, 0.3333, 0.5267], ["N", 0.8333, 0.6667, 0.5267], ["N", 0.8333, 0.1667, 0.5267], ["Ga", 0.0, 0.5, 0.4852], ["Ga", 0.1667, 0.8333, 0.4852], ["Ga", 0.0, 0.0, 0.4852], ["Ga", 0.1667, 0.3333, 0.4852], ["Ga", 0.3333, 0.6667, 0.4852], ["Ga", 0.3333, 0.1667, 0.4852], ["Ga", 0.5, 0.5, 0.4852], ["Ga", 0.6667, 0.8333, 0.4852], ["Ga", 0.5, 0.0, 0.4852], ["Ga", 0.6667, 0.3333, 0.4852], ["Ga", 0.8333, 0.6667, 0.4852], ["Ga", 0.8333, 0.1667, 0.4852], ["N", 0.1667, 0.6667, 0.4716], ["N", 0.3333, 1.0, 0.4716], ["N", 0.1667, 0.1667, 0.4716], ["N", 0.3333, 0.5, 0.4716], ["N", 0.5, 0.8333, 0.4716], ["N", 0.5, 0.3333, 0.4716], ["N", 0.6667, 0.6667, 0.4716], ["N", 0.8333, 1.0, 0.4716], ["N", 0.6667, 0.1667, 0.4716], ["N", 0.8333, 0.5, 0.4716], ["N", 0.0, 0.8333, 0.4716], ["N", 1.0, 0.3333, 0.4716], ["Ga", 0.1667, 0.6667, 0.43], ["Ga", 0.3333, 1.0, 0.43], ["Ga", 0.1667, 0.1667, 0.43], ["Ga", 0.3333, 0.5, 0.43], ["Ga", 0.5, 0.8333, 0.43], ["Ga", 0.5, 0.3333, 0.43], ["Ga", 0.6667, 0.6667, 0.43], ["Ga", 0.8333, 1.0, 0.43], ["Ga", 0.6667, 0.1667, 0.43], ["Ga", 0.8333, 0.5, 0.43], ["Ga", 0.0, 0.8333, 0.43], ["Ga", 1.0, 0.3333, 0.43], ["N", 0.0, 0.5, 0.4165], ["N", 0.1667, 0.8333, 0.4165], ["N", 0.0, 0.0, 0.4165], ["N", 0.1667, 0.3333, 0.4165], ["N", 0.3333, 0.6667, 0.4165], ["N", 0.3333, 0.1667, 0.4165], ["N", 0.5, 0.5, 0.4165], ["N", 0.6667, 0.8333, 0.4165], ["N", 0.5, 0.0, 0.4165], ["N", 0.6667, 0.3333, 0.4165], ["N", 0.8333, 0.6667, 0.4165], ["N", 0.8333, 0.1667, 0.4165], ["Ga", 0.0, 0.5, 0.3749], ["Ga", 0.1667, 0.8333, 0.3749], ["Ga", 0.0, 0.0, 0.3749], ["Ga", 0.1667, 0.3333, 0.3749], ["Ga", 0.3333, 0.6667, 0.3749], ["Ga", 0.3333, 0.1667, 0.3749], ["Ga", 0.5, 0.5, 0.3749], ["Ga", 0.6667, 0.8333, 0.3749], ["Ga", 0.5, 0.0, 0.3749], ["Ga", 0.6667, 0.3333, 0.3749], ["Ga", 0.8333, 0.6667, 0.3749], ["Ga", 0.8333, 0.1667, 0.3749], ["N", 0.1667, 0.6667, 0.3613], ["N", 0.3333, 1.0, 0.3613], ["N", 0.1667, 0.1667, 0.3613], ["N", 0.3333, 0.5, 0.3613], ["N", 0.5, 0.8333, 0.3613], ["N", 0.5, 0.3333, 0.3613], ["N", 0.6667, 0.6667, 0.3613], ["N", 0.8333, 1.0, 0.3613], ["N", 0.6667, 0.1667, 0.3613], ["N", 0.8333, 0.5, 0.3613], ["N", 0.0, 0.8333, 0.3613], ["N", 1.0, 0.3333, 0.3613], ["H", 0.3333, 1.0, 0.3397], ["H", 0.1667, 0.1667, 0.3397], ["H", 0.3333, 0.5, 0.3397], ["H", 0.5, 0.8333, 0.3397], ["H", 0.6667, 0.6667, 0.3397], ["H", 0.6667, 0.1667, 0.3397], ["H", 0.8333, 0.5, 0.3397], ["H", 0.0, 0.8333, 0.3397], ["H", 1.0, 0.3333, 0.3397], ["Ga", 0.0106, 0.5023, 0.9995], ["Ga", 0.1663, 0.8348, 0.0063], ["Ga", 0.9995, 0.9967, 0.9993], ["Ga", 0.185, 0.3313, 0.0005], ["Ga", 0.3415, 0.6675, 0.997], ["Ga", 0.3343, 0.1849, 0.0027], ["Ga", 0.4834, 0.483, 0.0002], ["Ga", 0.6638, 0.833, 0.9937], ["Ga", 0.5012, 0.0009, 0.9982], ["Ga", 0.6628, 0.3329, 0.9992], ["Ga", 0.8313, 0.662, 0.9983], ["Ga", 0.8363, 0.1633, 0.007], ["N", 0.1749, 0.6716, 0.0133], ["N", 0.3344, 0.0085, 0.0117], ["N", 0.1585, 0.1582, 0.0158], ["N", 0.332, 0.5024, 0.0156], ["N", 0.5031, 0.837, 0.0124], ["N", 0.5061, 0.335, 0.0169], ["N", 0.659, 0.6603, 0.0104], ["N", 0.831, 0.9932, 0.0133], ["N", 0.6692, 0.1669, 0.0133], ["N", 0.8384, 0.4976, 0.0123], ["N", 0.9974, 0.83, 0.0143], ["N", 0.0086, 0.3306, 0.0126], ["Ga", 0.1688, 0.666, 0.0551], ["Ga", 0.3353, 0.0027, 0.055], ["Ga", 0.1648, 0.1656, 0.0561], ["Ga", 0.3338, 0.5009, 0.0558], ["Ga", 0.5011, 0.8332, 0.0535], ["Ga", 0.5016, 0.3349, 0.0566], ["Ga", 0.6645, 0.6658, 0.053], ["Ga", 0.8321, 0.9962, 0.055], ["Ga", 0.6653, 0.1671, 0.0552], ["Ga", 0.8336, 0.5, 0.054], ["Ga", 0.998, 0.8328, 0.0556], ["Ga", 0.0031, 0.3344, 0.0552], ["N", 0.0, 0.5, 0.0687], ["N", 0.1667, 0.8333, 0.0687], ["N", 0.0, 0.0, 0.0687], ["N", 0.1667, 0.3333, 0.0687], ["N", 0.3333, 0.6667, 0.0687], ["N", 0.3333, 0.1667, 0.0687], ["N", 0.5, 0.5, 0.0687], ["N", 0.6667, 0.8333, 0.0687], ["N", 0.5, 0.0, 0.0687], ["N", 0.6667, 0.3333, 0.0687], ["N", 0.8333, 0.6667, 0.0687], ["N", 0.8333, 0.1667, 0.0687], ["Ga", 0.0, 0.5, 0.1102], ["Ga", 0.1667, 0.8333, 0.1102], ["Ga", 0.0, 0.0, 0.1102], ["Ga", 0.1667, 0.3333, 0.1102], ["Ga", 0.3333, 0.6667, 0.1102], ["Ga", 0.3333, 0.1667, 0.1102], ["Ga", 0.5, 0.5, 0.1102], ["Ga", 0.6667, 0.8333, 0.1102], ["Ga", 0.5, 0.0, 0.1102], ["Ga", 0.6667, 0.3333, 0.1102], ["Ga", 0.8333, 0.6667, 0.1102], ["Ga", 0.8333, 0.1667, 0.1102], ["N", 0.1667, 0.6667, 0.1238], ["N", 0.3333, 1.0, 0.1238], ["N", 0.1667, 0.1667, 0.1238], ["N", 0.3333, 0.5, 0.1238], ["N", 0.5, 0.8333, 0.1238], ["N", 0.5, 0.3333, 0.1238], ["N", 0.6667, 0.6667, 0.1238], ["N", 0.8333, 1.0, 0.1238], ["N", 0.6667, 0.1667, 0.1238], ["N", 0.8333, 0.5, 0.1238], ["N", 0.0, 0.8333, 0.1238], ["N", 1.0, 0.3333, 0.1238], ["Ga", 0.1667, 0.6667, 0.1653], ["Ga", 0.3333, 1.0, 0.1653], ["Ga", 0.1667, 0.1667, 0.1653], ["Ga", 0.3333, 0.5, 0.1653], ["Ga", 0.5, 0.8333, 0.1653], ["Ga", 0.5, 0.3333, 0.1653], ["Ga", 0.6667, 0.6667, 0.1653], ["Ga", 0.8333, 1.0, 0.1653], ["Ga", 0.6667, 0.1667, 0.1653], ["Ga", 0.8333, 0.5, 0.1653], ["Ga", 0.0, 0.8333, 0.1653], ["Ga", 1.0, 0.3333, 0.1653], ["N", 0.0, 0.5, 0.1789], ["N", 0.1667, 0.8333, 0.1789], ["N", 0.0, 0.0, 0.1789], ["N", 0.1667, 0.3333, 0.1789], ["N", 0.3333, 0.6667, 0.1789], ["N", 0.3333, 0.1667, 0.1789], ["N", 0.5, 0.5, 0.1789], ["N", 0.6667, 0.8333, 0.1789], ["N", 0.5, 0.0, 0.1789], ["N", 0.6667, 0.3333, 0.1789], ["N", 0.8333, 0.6667, 0.1789], ["N", 0.8333, 0.1667, 0.1789], ["Ga", 0.0, 0.5, 0.2204], ["Ga", 0.1667, 0.8333, 0.2204], ["Ga", 0.0, 0.0, 0.2204], ["Ga", 0.1667, 0.3333, 0.2204], ["Ga", 0.3333, 0.6667, 0.2204], ["Ga", 0.3333, 0.1667, 0.2204], ["Ga", 0.5, 0.5, 0.2204], ["Ga", 0.6667, 0.8333, 0.2204], ["Ga", 0.5, 0.0, 0.2204], ["Ga", 0.6667, 0.3333, 0.2204], ["Ga", 0.8333, 0.6667, 0.2204], ["Ga", 0.8333, 0.1667, 0.2204], ["N", 0.1667, 0.6667, 0.234], ["N", 0.3333, 1.0, 0.234], ["N", 0.1667, 0.1667, 0.234], ["N", 0.3333, 0.5, 0.234], ["N", 0.5, 0.8333, 0.234], ["N", 0.5, 0.3333, 0.234], ["N", 0.6667, 0.6667, 0.234], ["N", 0.8333, 1.0, 0.234], ["N", 0.6667, 0.1667, 0.234], ["N", 0.8333, 0.5, 0.234], ["N", 0.0, 0.8333, 0.234], ["N", 1.0, 0.3333, 0.234], ["H", 0.3333, 1.0, 0.2557], ["H", 0.1667, 0.1667, 0.2557], ["H", 0.3333, 0.5, 0.2557], ["H", 0.5, 0.8333, 0.2557], ["H", 0.6667, 0.6667, 0.2557], ["H", 0.6667, 0.1667, 0.2557], ["H", 0.8333, 0.5, 0.2557], ["H", 0.0, 0.8333, 0.2557], ["H", 1.0, 0.3333, 0.2557], ["Hf", 0.6908, 0.1732, 0.6517], ["Sr", 0.1557, 0.5767, 0.6581], ["Sr", 0.456, 0.6422, 0.8208], ["O", 0.3805, 0.8956, 0.6861], ["Hf", 0.696, 0.8001, 0.876], ["O", 0.9416, 0.641, 0.7454], ["Sr", 0.2287, 0.1471, 0.8028], ["Hf", 0.6784, 0.5142, 0.8805], ["Hf", 0.5486, 0.0453, 0.7116], ["Sr", 0.0173, 0.8564, 0.6752], ["O", 0.0351, 0.3312, 0.9178], ["O", 0.5434, 0.8769, 0.7253], ["O", 0.0101, 0.0243, 0.6366], ["O", 0.8621, 0.3614, 0.691], ["O", 0.6954, 0.4105, 0.8487], ["N", 0.8784, 0.966, 0.8958], ["Hf", 0.8287, 0.5041, 0.6581], ["O", 0.2636, 0.9224, 0.7984], ["O", 0.7468, 0.3928, 0.7879], ["O", 0.8548, 0.6872, 0.9608], ["O", 0.4945, 0.0099, 0.9598], ["O", 0.1078, 0.3606, 0.6817], ["O", 0.3167, 0.3051, 0.6847], ["N", 0.9379, 0.3887, 0.7508], ["Sr", 0.5947, 0.5008, 0.7494], ["O", 0.7974, 0.1023, 0.7405], ["Hf", 0.5636, 0.3646, 0.8135], ["O", 0.185, 0.1688, 0.8829], ["Hf", 0.9154, 0.1695, 0.8949], ["O", 0.6042, 0.7148, 0.7512], ["O", 0.352, 0.7854, 0.843], ["O", 0.7914, 0.8152, 0.6841], ["O", 0.0089, 0.9962, 0.9612], ["Hf", 0.4934, 0.3299, 0.6616], ["Hf", 0.4811, 0.8089, 0.6608], ["O", 0.5054, 0.3409, 0.8943], ["Hf", 0.5078, 0.6461, 0.9297], ["O", 0.5462, 0.5835, 0.8654], ["Hf", 0.9271, 0.2214, 0.7083], ["N", 0.7401, 0.1456, 0.9108], ["O", 0.4421, 0.9963, 0.901], ["Hf", 0.8662, 0.07, 0.8184], ["N", 0.7111, 0.8668, 0.8365], ["Hf", 0.9375, 0.555, 0.7819], ["N", 0.1772, 0.8429, 0.6384], ["N", 0.3414, 0.4866, 0.911], ["O", 0.9881, 0.0981, 0.687], ["Hf", 0.2754, 0.4473, 0.708], ["O", 0.6209, 0.319, 0.9622], ["O", 0.2386, 0.4506, 0.8505], ["Hf", 0.47, 0.0032, 0.7903], ["Hf", 0.0656, 0.4121, 0.834], ["Hf", 0.6834, 0.9138, 0.7636], ["N", 0.7048, 0.0714, 0.7967], ["Hf", 0.1922, 0.5196, 0.9312], ["O", 0.8459, 0.9203, 0.7863], ["Hf", 0.7502, 0.2254, 0.7684], ["O", 0.5163, 0.1576, 0.819], ["N", 0.5123, 0.0016, 0.6343], ["N", 0.3648, 0.6325, 0.9597], ["N", 0.0403, 0.264, 0.8006], ["N", 0.4506, 0.6305, 0.6858], ["Hf", 0.41, 0.7006, 0.7444], ["O", 0.1797, 0.362, 0.6302], ["Hf", 0.6334, 0.6526, 0.6658], ["Hf", 0.8198, 0.9875, 0.6591], ["O", 0.0473, 0.4956, 0.9626], ["Hf", 0.5997, 0.9704, 0.9302], ["O", 0.4464, 0.3171, 0.7794], ["Sr", 0.8302, 0.3765, 0.9376], ["O", 0.695, 0.6701, 0.9133], ["O", 0.8433, 0.5194, 0.9004], ["N", 0.6848, 0.8602, 0.9538], ["Hf", 0.3591, 0.8074, 0.8851], ["O", 0.0215, 0.8359, 0.909], ["N", 0.5293, 0.8008, 0.9008], ["O", 0.5037, 0.1687, 0.6828], ["O", 0.8156, 0.6577, 0.6376], ["O", 0.04, 0.5704, 0.8512], ["N", 0.1845, 0.6684, 0.9064], ["Sr", 0.6156, 0.1761, 0.8655], ["O", 0.9867, 0.6369, 0.6837], ["Sr", 0.4188, 0.179, 0.9337], ["N", 0.708, 0.0595, 0.6847], ["Hf", 0.1176, 0.4008, 0.7672], ["O", 0.3959, 0.3288, 0.8365], ["Hf", 0.0008, 0.5406, 0.7189], ["O", 0.652, 0.4888, 0.6842], ["N", 0.1197, 0.5585, 0.7977], ["Hf", 0.3444, 0.3744, 0.8758], ["O", 0.3215, 0.1703, 0.6372], ["O", 0.1452, 0.8484, 0.8602], ["N", 0.5504, 0.1154, 0.7526], ["O", 0.9552, 0.4874, 0.6313], ["O", 0.9747, 0.7165, 0.8073], ["Hf", 0.8722, 0.8411, 0.9365], ["Hf", 0.1718, 0.7554, 0.8239], ["O", 0.3547, 0.696, 0.6316], ["Hf", 0.1469, 0.2223, 0.6575], ["N", 0.8398, 0.152, 0.6339], ["Hf", 0.0249, 0.6731, 0.887], ["O", 0.508, 0.4875, 0.6358], ["O", 0.8357, 0.725, 0.8613], ["N", 0.2021, 0.5889, 0.7224], ["N", 0.6493, 0.8172, 0.6383], ["O", 0.9052, 0.2211, 0.8533], ["N", 0.4662, 0.8165, 0.7802], ["N", 0.656, 0.3335, 0.6367], ["O", 0.6634, 0.5914, 0.8043], ["Hf", 0.8234, 0.7719, 0.8179], ["O", 0.3393, 0.4873, 0.751], ["Hf", 0.349, 0.9989, 0.6531], ["Hf", 0.0504, 0.9694, 0.8747], ["O", 0.0041, 0.9915, 0.8338], ["O", 0.335, 0.3216, 0.9755], ["O", 0.1034, 0.2803, 0.7326]]}, "definitions": "The barrier for holes is the channel's valence edge less the insulator's, and that for electrons is the insulator's conduction edge less the channel's. By our own rule, the glass's valence edge passes over one filled level for every 20 anions, which in oxides usually puts it 0.2 to 0.7 eV under the highest, and with nitrogen can put it further. Its conduction edge passes over up to as many empty levels that are spread over fewer than ten atoms.", "run_times": ["r²SCAN and HSE06 on the channel's crystal (4 atoms): 11 s on 16 vCPUs (Intel Xeon).", "melt, quench and vibrations of the glass with PET-MAD, 6 runs (103 atoms): 1,780 to 2,377 s each on 4 vCPUs (AMD EPYC).", "r²SCAN relaxation of the glass in the DFT code, 6 runs (103 atoms): 278 to 974 s each on 16 vCPUs (AMD EPYC, Intel Xeon).", "levels of the glass in the DFT code, once with HSE06 and twice with dielectric-dependent PBE0, 6 runs (103 atoms): 514 to 1,529 s each on 16 vCPUs (AMD EPYC, Intel Xeon).", "melt and quench of the insulator on the channel with PET-MAD, 10 runs (284 atoms): 1,105 to 1,804 s each on 16 vCPUs (AMD EPYC, Intel Xeon).", "r²SCAN relaxation of the stack in the DFT code, 10 runs (374 atoms): 519 to 930 s each on 16 vCPUs (AMD EPYC, Intel Xeon)."]}